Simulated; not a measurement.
{"property": "formation energy and charge levels of a defect in a 2D semiconductor or insulator", "host": "monolayer WSe₂ (2H)", "formula": "WSe2", "defect": "Zn on a site of W beside a vacancy on a site of Se", "symbol": "Zn_W–v_Se", "series": ["Atoms on a site of W, beside a vacancy on a site of Se, in monolayer WSe₂, with what is put in changing", "Monolayers with Zn on the site of a cation beside a vacancy on the site of an anion, with the host changing"], "method": "Plane-wave PAW DFT in our DFT code, on a free-standing monolayer that repeats only in its plane, with no symmetry and no vibrations. r²SCAN+rVV10 made 75 rough relaxations in a cell of 48 sites at one k-point, from different sites, remade bonds, random moves and net spins, and from the lowest neutral shapes among 120 relaxations in a learned potential. The search had no starts from the learned potential PET-MAD. In 3,051 other cases its starts gave a neutral form over 0.1 eV (4% of a typical gap) below the other first starts' in 1.0%, and such a form of another defect in 2.4%. That test covered only neutral states. r²SCAN+rVV10 relaxed the lowest few at each charge in the main cell of 108 sites at Γ, and HSE06, which has no dispersion here, relaxed the lowest few of those, and each charge's shape at the next. r²SCAN+rVV10 also tried HSE06's lowest. rev-vdW-DF2 relaxed only r²SCAN+rVV10's lowest, or failing that HSE06's. Each of these three functionals has its own lattice, which is held. Forces were brought under 0.025 eV/Å. The charges from −2 to +2 were tried. The screened hybrid is a single point on HSE06's structure. It is r²SCAN with a share of exact exchange that follows the sheet's calculated screening, from 6% at short range to 100% at long range. Spin–orbit coupling is only in the values that name it, which are single points with any moment along the normal. Each listed charge's lowest state in the main cell was tested by our DFT code's search for lower electronic states. A charged cell is corrected to a lone defect by our own form of the dielectric-slab correction (after Komsa and others, Phys. Rev. X 4, 031044), with r²SCAN+rVV10's static polarisabilities and the far atoms' potentials.", "lab_check_and_known_error": "This kind missed its lab check for levels, sites and ionisation energies, and passed it for the type of doping. The levels were measured by tunnelling in Mo and W dichalcogenides on substrates, while these sheets are free, and are themselves uncertain by 0.1 to 0.35 eV. With spin–orbit shifts added, HSE06's one-electron levels missed 21 measured depths by 0.30 eV on average (14% of the gap, against a mark of 10%), mostly by being shallower, and ordered 87% of clearly different pairs rightly. Its charge transition levels missed 12 by 0.29 eV (15%), the screened hybrid's by 0.27 (14%), and both ordered only 55% rightly. HSE06 had the measured type of doping in 24 of 26 cases, and the site, shape or spin in 10 of 14, some of them measured on thicker crystals, and two hosts' ionisation energies missed by 3% on average. Before doubtful measurements were set aside those were 25 of 29, 10 of 15 and, for three hosts, 6%. No formation energy was checked against a measurement. In r²SCAN+rVV10, and mostly in Mo and W dichalcogenides, a cell about twice as large moved formation energies and levels by 0.02 eV on average (under 1% of the mean energy or gap), though a shallow carrier's can move by 0.2. In that functional VASP repeated 49 formation energies to 0.02 eV on average (0.7% of their mean size), and 99 levels to under 0.01 eV (0.3% of the gap). In 59 cases from across this kind, a search with three times the starts found an HSE06 state that was over 0.1 eV lower (4% of a typical gap) at 10 of 195 charges, by up to 0.85 eV, though at none in a Mo or W dichalcogenide.", "definitions": "A defect counts as named while its guests stay near their sites and no other atom leaves its own by most of a bond. Other defects of the same atoms, such as swaps, weren't searched in full. Charge transition levels are thermodynamic, between the lowest shapes and spins found at each charge, and include the weakly screened energy of charging a sheet in vacuum. Of the band gaps, only the screened hybrid's and G₀W₀'s have that energy too, so a level just beyond another method's edge (a negative depth) can be inside a free sheet's gap. The screened hybrid's depths can be a few tenths of an eV too large, as its gap is mostly wider than G₀W₀'s and lacks spin–orbit coupling. A substrate or a dielectric would narrow the gap, and make donors and acceptors shallower. A carrier spreads over the cell if its mean weight on the outer half of the atoms is over 60% of that on all. A charge that is only such a carrier isn't counted, and a method that doesn't hold a charge has no value for its levels. A defect that is positive at mid-gap acts as a donor, and one that is negative as an acceptor, while a neutral one may still be a deep trap. There two charges are given where a level lies within 0.1 eV, and a neutral defect's spread carrier counts as given up. The screening length is 2π times the in-plane polarisability. One-electron levels are Kohn–Sham eigenvalues above that method's valence band, aligned by the far atoms with no charge correction. They're among the ten bands on either side of the last filled one, less those that spread over the cell. Without spin or spin–orbit coupling each holds two electrons. HSE06's solid reservoirs have r²SCAN+rVV10's cells, which are scaled to its own minimum unless they hold layers, chains or molecules. In a limit that is rich in one of the host's elements, the monolayer sets the other's, and no further compound is considered. A method in which the monolayer is unstable against its elements has no such limits. Heights count from the bent sheet, and nearest atoms are in Å from the defect's middle, with z along the normal. Moments are Hirshfeld's. A small v is a vacancy.", "notes": ["Zn_W–v_Se(+1) has opposed moments in HSE06, which favours them, so it may be a broken-symmetry stand-in for the true spin state. Its largest moment is 0.5 μB there, and 0.3 in r²SCAN+rVV10.", "Zn_W–v_Se(0) has another spin within 0.05 eV in HSE06, so its spin is undecided.", "Zn_W–v_Se(-2) has opposed moments in HSE06, which favours them, so it may be a broken-symmetry stand-in for the true spin state. Its largest moment is 0.2 μB there, and 0.0 in r²SCAN+rVV10.", "In r²SCAN+rVV10 the level to the charge +2 lies well inside the valence band, and isn't listed.", "In HSE06 the charge -2 is stable over less than 0.15 eV, which is within the method's error."], "host_values": {"lattice_constants_Å": {"HSE06": [3.287], "r²SCAN+rVV10": [3.299], "rev-vdW-DF2": [3.304]}, "bonds_in_HSE06_Å": {"W–Se": [2.52]}, "band_gap_eV": {"HSE06": 2.08, "screened hybrid": 2.58, "r²SCAN+rVV10": 1.7, "rev-vdW-DF2": 1.6, "r²SCAN+rVV10 with spin–orbit coupling": 1.41, "G₀W₀ from r²SCAN, on HSE06's structure": 2.35}, "valence_band_from_the_vacuum_eV": {"HSE06": -5.47, "screened hybrid": -5.77, "r²SCAN+rVV10": -5.34, "rev-vdW-DF2": -5.31, "r²SCAN+rVV10 with spin–orbit coupling": -5.09}, "static_screening_length_in_r²SCAN+rVV10_Å": 44.1, "formation_energy_eV_per_formula_unit": {"HSE06": -1.94, "r²SCAN+rVV10": -1.62, "rev-vdW-DF2": -1.48}}, "formation_energy_when_neutral_eV": {"from hcp Zn, bcc W and solid Se (P3_121)": {"HSE06": 5.93, "r²SCAN+rVV10": 5.61, "rev-vdW-DF2": 5.53}, "on the two limits": "They are lower bounds, since a guest's own compounds with the host's elements may form first, which can raise them by several eV.", "W-rich, with Zn from hcp Zn": {"HSE06": 4.96, "r²SCAN+rVV10": 4.8, "rev-vdW-DF2": 4.79}, "Se-rich, with Zn from hcp Zn": {"HSE06": 3.99, "r²SCAN+rVV10": 3.99, "rev-vdW-DF2": 4.05}}, "energy_to_part_it_into_its_two_neutral_defects_eV": {"HSE06": 1.37, "r²SCAN+rVV10": 1.32, "rev-vdW-DF2": 1.23}, "charge_with_the_Fermi_level_at_mid_gap": {"HSE06": "0 or -1", "screened hybrid": "0 or -1", "r²SCAN+rVV10": "0 or -1", "rev-vdW-DF2": "0 or -1"}, "charges_stable_within_the_gap": {"HSE06": [1, 0, -1, -2], "screened hybrid": [1, 0, -1, -2]}, "charge_transition_levels": [{"transition": "(+1/0)", "from_the_vacuum_eV": {"HSE06": -5.27, "screened hybrid": -5.3, "r²SCAN+rVV10": -5.28, "rev-vdW-DF2": -5.26, "r²SCAN+rVV10 with spin–orbit coupling": -5.22}, "above_the_valence_band_eV": {"HSE06": 0.21, "screened hybrid": 0.47, "r²SCAN+rVV10": 0.06, "rev-vdW-DF2": 0.05, "r²SCAN+rVV10 with spin–orbit coupling": -0.13}, "below_the_conduction_band_eV": {"HSE06": 1.87, "screened hybrid": 2.11, "r²SCAN+rVV10": 1.64, "rev-vdW-DF2": 1.55, "r²SCAN+rVV10 with spin–orbit coupling": 1.54}}, {"transition": "(0/-1)", "from_the_vacuum_eV": {"HSE06": -4.38, "screened hybrid": -4.41, "r²SCAN+rVV10": -4.42, "rev-vdW-DF2": -4.47, "r²SCAN+rVV10 with spin–orbit coupling": -4.41}, "above_the_valence_band_eV": {"HSE06": 1.09, "screened hybrid": 1.36, "r²SCAN+rVV10": 0.93, "rev-vdW-DF2": 0.84, "r²SCAN+rVV10 with spin–orbit coupling": 0.68}, "below_the_conduction_band_eV": {"HSE06": 0.98, "screened hybrid": 1.22, "r²SCAN+rVV10": 0.77, "rev-vdW-DF2": 0.76, "r²SCAN+rVV10 with spin–orbit coupling": 0.73}}, {"transition": "(-1/-2)", "from_the_vacuum_eV": {"HSE06": -3.41, "screened hybrid": -3.43, "r²SCAN+rVV10": -3.46, "rev-vdW-DF2": -3.54, "r²SCAN+rVV10 with spin–orbit coupling": -3.44}, "above_the_valence_band_eV": {"HSE06": 2.06, "screened hybrid": 2.33, "r²SCAN+rVV10": 1.88, "rev-vdW-DF2": 1.78, "r²SCAN+rVV10 with spin–orbit coupling": 1.65}, "below_the_conduction_band_eV": {"HSE06": 0.01, "screened hybrid": 0.24, "r²SCAN+rVV10": -0.18, "rev-vdW-DF2": -0.18, "r²SCAN+rVV10 with spin–orbit coupling": -0.24}}], "agreement_of_the_methods": "HSE06, r²SCAN+rVV10 and rev-vdW-DF2 agree on the sign of the formation energy from the elements, and span 0.40 eV, or 7% of the largest. HSE06, screened hybrid, r²SCAN+rVV10 and rev-vdW-DF2 agree on its charge at mid-gap, though a level lies close to there. From the vacuum, the 4 functionals' (+1/0) levels span 0.04 eV, or 2% of HSE06's gap. From the vacuum, the 4 functionals' (0/-1) levels span 0.09 eV, or 4% of HSE06's gap. From the vacuum, the 4 functionals' (-1/-2) levels span 0.13 eV, or 6% of HSE06's gap.", "states": [{"charge": 1, "method": "HSE06", "net_spin_μB": 1, "structure": "One Zn lies 0.11 Å along the normal and 0.32 Å sideways from a site of W, with 5 Se at 2.51 (×2) and 2.53 (×3) Å and 4 W at 3.12 (×2) and 3.39 (×2) Å. A site of Se is empty, and around it W–W is 3.19 Å, against 3.29 Å in the perfect sheet. The two sites are 2.52 Å apart.", "largest_moments_μB": ["W 0.45", "W -0.43", "W 0.35", "W 0.33", "W 0.06"], "Bader_charges_e": ["Zn +0.80"], "one_electron_levels_in_the_gap_eV": {"HSE06": ["0.08: up, filled, 65% on W, 32% on Se", "0.82: up, empty, 64% on W, 34% on Se", "1.07: up, empty, 65% on W, 32% on Se", "1.72: up, empty, 72% on W, 27% on Se", "1.96: up, empty, 63% on W, 36% on Se", "0.83: down, empty, 64% on W, 33% on Se", "0.90: down, empty, 61% on W, 36% on Se", "1.17: down, empty, 65% on W, 30% on Se, 5% on Zn", "1.79: down, empty, 70% on W, 29% on Se", "2.04: down, empty, 61% on W, 39% on Se"], "r²SCAN+rVV10 with spin–orbit coupling": ["0.25 (×2): empty", "0.41: empty", "0.53: empty", "0.58: empty", "1.12: empty", "1.18: empty", "1.33: empty", "1.40: empty"]}, "charge_correction_eV": 0.71, "nearest_atoms": ["Zn 0.00 -1.11 -0.17", "Se 0.00 1.04 -1.53", "Se 1.70 -1.72 1.56", "Se -1.70 -1.72 1.56", "Se -1.80 -1.84 -1.79", "Se 1.81 -1.84 -1.78", "W 1.60 2.26 -0.15", "W -1.59 2.26 -0.15", "W -1.71 -3.71 -0.05", "W 1.71 -3.71 -0.05", "Se -3.13 1.12 1.54", "Se 3.14 1.12 1.55", "Se 1.59 3.97 1.65", "Se -1.59 3.97 1.65", "W 3.38 -0.84 -0.07", "W -3.38 -0.84 -0.07", "Se 0.00 -4.61 -1.69", "Se 0.00 -4.56 1.61"], "next_states_found": [{"higher_by_eV": {"HSE06": 0.14}, "net_spin_μB": 3, "structure": "One Zn lies 0.10 Å along the normal and 0.39 Å sideways from a site of W, with 5 Se at 2.50 (×2), 2.52 (×2) and 2.56 Å and 2 W at 3.06 Å. A site of Se is empty, and around it W–W is 3.36 Å, against 3.29 Å in the perfect sheet. The two sites are 2.52 Å apart."}]}, {"charge": 0, "method": "HSE06", "net_spin_μB": 2, "structure": "One Zn lies 0.08 Å along the normal and 0.34 Å sideways from a site of W, with 5 Se at 2.49 (×2) and 2.54 (×3) Å and 4 W at 3.09 (×2) and 3.39 (×2) Å. A site of Se is empty, and around it W–W is 3.20 Å, against 3.29 Å in the perfect sheet. The two sites are 2.52 Å apart.", "largest_moments_μB": ["W 0.35", "W 0.35", "W 0.24", "W 0.24", "W 0.15", "W 0.15", "Se 0.06"], "Bader_charges_e": ["Zn +0.81"], "one_electron_levels_in_the_gap_eV": {"HSE06": ["0.18: up, filled, 62% on W, 35% on Se", "0.30: up, filled, 66% on W, 33% on Se", "1.21: up, empty, 64% on W, 32% on Se", "1.77: up, empty, 75% on W, 24% on Se", "0.03: down, filled, 69% on W, 30% on Se", "1.06: down, empty, 58% on W, 38% on Se", "1.11: down, empty, 64% on W, 34% on Se", "1.40: down, empty, 66% on W, 29% on Se, 5% on Zn", "1.97: down, empty, 73% on W, 27% on Se"], "r²SCAN+rVV10 with spin–orbit coupling": ["0.18: filled", "0.43: empty", "0.59: empty", "0.64: empty", "0.77: empty", "1.20: empty", "1.29: empty", "1.37: empty"]}, "nearest_atoms": ["Zn 0.00 -1.12 -0.14", "Se 0.00 1.01 -1.51", "Se -1.71 -1.71 1.57", "Se 1.71 -1.71 1.57", "Se 1.80 -1.82 -1.78", "Se -1.80 -1.82 -1.78", "W -1.60 2.21 -0.14", "W 1.60 2.21 -0.14", "W 1.72 -3.69 -0.05", "W -1.73 -3.69 -0.05", "Se 3.16 1.13 1.56", "Se -3.16 1.12 1.56", "Se -1.59 3.96 1.64", "Se 1.59 3.96 1.64", "W 3.38 -0.80 -0.08", "W -3.38 -0.80 -0.08", "Se 0.00 -4.58 -1.68", "Se 0.00 -4.54 1.60"], "next_states_found": [{"higher_by_eV": {"HSE06": 0.03}, "net_spin_μB": 0, "structure": "One Zn lies 0.09 Å along the normal and 0.31 Å sideways from a site of W, with 5 Se at 2.50 (×2) and 2.54 (×3) Å and 4 W at 3.11 (×2) and 3.39 (×2) Å. A site of Se is empty, and around it W–W is 3.19 Å, against 3.29 Å in the perfect sheet. The two sites are 2.52 Å apart. Its moments are opposed (a broken-symmetry state), so this isn't a true gap between multiplets."}, {"higher_by_eV": {"HSE06": 0.06}, "net_spin_μB": 0, "structure": "One Zn lies 0.15 Å along the normal and 0.59 Å sideways from a site of W, with 5 Se at 2.49 (×4) and 2.67 Å and 4 W at 2.86 (×2) and 3.40 (×2) Å. A site of Se is empty, and around it W–W is 3.04 Å, against 3.29 Å in the perfect sheet. The two sites are 2.52 Å apart."}]}, {"charge": -1, "method": "HSE06", "net_spin_μB": 1, "structure": "One Zn lies 0.12 Å along the normal and 0.56 Å sideways from a site of W, with 5 Se at 2.48 (×2), 2.50 (×2) and 2.66 Å and 4 W at 2.89 (×2) and 3.41 (×2) Å. A site of Se is empty, and around it W–W is 3.12 Å, against 3.29 Å in the perfect sheet. The two sites are 2.52 Å apart.", "largest_moments_μB": ["W 0.30", "W 0.30", "W 0.10", "W 0.10"], "Bader_charges_e": ["Zn +0.78"], "one_electron_levels_in_the_gap_eV": {"HSE06": ["0.01: up, filled, 83% on Se, 11% on W, 6% on Zn", "0.41: up, filled, 58% on W, 36% on Se, 6% on Zn", "0.47: up, filled, 65% on W, 34% on Se", "1.38: up, empty, 64% on W, 33% on Se", "1.94: up, empty, 72% on W, 27% on Se", "0.06: down, filled, 83% on Se, 10% on W, 7% on Zn", "0.12: down, filled, 70% on W, 29% on Se", "0.45: down, filled, 56% on W, 38% on Se, 6% on Zn", "1.30: down, empty, 63% on W, 35% on Se", "1.49: down, empty, 65% on W, 31% on Se"], "r²SCAN+rVV10 with spin–orbit coupling": ["0.15: filled", "0.24: filled", "0.34: filled", "0.70: empty", "0.81: empty", "0.90: empty", "1.34: empty"]}, "charge_correction_eV": 0.76, "nearest_atoms": ["Zn 0.00 -1.23 -0.18", "Se 0.00 1.10 -1.47", "Se 1.71 -1.60 1.57", "Se -1.71 -1.60 1.57", "Se 1.82 -1.71 -1.82", "Se -1.82 -1.71 -1.82", "W -1.56 2.36 -0.15", "W 1.56 2.36 -0.15", "W 1.66 -3.59 -0.06", "W -1.66 -3.59 -0.06", "Se 3.13 1.23 1.54", "Se -3.13 1.23 1.54", "Se -1.58 4.09 1.64", "Se 1.58 4.09 1.64", "W 3.37 -0.72 -0.08", "W -3.37 -0.72 -0.08", "Se 0.00 -4.52 -1.71", "Se 0.00 -4.46 1.62"], "next_states_found": [{"higher_by_eV": {"HSE06": 0.07}, "net_spin_μB": 1, "structure": "One Zn lies 0.06 Å along the normal and 0.39 Å sideways from a site of W, with 5 Se at 2.48 (×2), 2.52 and 2.54 (×2) Å and 2 W at 3.05 Å. A site of Se is empty, and around it W–W is 3.31 Å, against 3.29 Å in the perfect sheet. The two sites are 2.52 Å apart."}, {"higher_by_eV": {"HSE06": 0.2}, "net_spin_μB": 3, "structure": "One Zn lies 0.10 Å along the normal and 0.15 Å sideways from a site of W, with 5 Se at 2.51, 2.53 (×2) and 2.56 (×2) Å and 4 W at 3.26 (×2) and 3.37 (×2) Å. A site of Se is empty, and around it W–W is 3.09 Å, against 3.29 Å in the perfect sheet. The two sites are 2.52 Å apart."}]}, {"charge": -2, "method": "HSE06", "net_spin_μB": 0, "structure": "One Zn lies 0.10 Å along the normal and 0.60 Å sideways from a site of W, with 5 Se at 2.47 (×2), 2.50 (×2) and 2.66 Å and 2 W at 2.87 Å. A site of Se is empty, and around it W–W is 3.23 Å, against 3.29 Å in the perfect sheet. The two sites are 2.52 Å apart.", "largest_moments_μB": ["W -0.18", "W 0.18", "W -0.08", "W 0.08"], "Bader_charges_e": ["Zn +0.79"], "one_electron_levels_in_the_gap_eV": {"HSE06": ["0.21 (×2): up, filled, 56% on Se, 40% on W", "0.65: up, filled, 54% on W, 40% on Se, 6% on Zn", "0.76: up, filled, 63% on W, 35% on Se", "1.63: up, empty, 65% on W, 32% on Se", "0.21 (×2): down, filled, 56% on Se, 40% on W", "0.65: down, filled, 54% on W, 40% on Se, 6% on Zn", "0.76: down, filled, 63% on W, 35% on Se", "1.63: down, empty, 65% on W, 32% on Se"], "r²SCAN+rVV10 with spin–orbit coupling": ["0.07 (×2): filled", "0.10 (×2): filled", "0.39 (×2): filled", "0.57 (×2): filled", "1.03 (×2): empty"]}, "charge_correction_eV": 3.01, "nearest_atoms": ["Zn 0.00 -1.25 -0.15", "Se 0.00 1.09 -1.42", "Se 1.72 -1.58 1.58", "Se -1.72 -1.58 1.58", "Se 1.82 -1.68 -1.81", "Se -1.82 -1.68 -1.81", "W -1.62 2.31 -0.13", "W 1.62 2.32 -0.13", "W 1.69 -3.56 -0.05", "W -1.69 -3.56 -0.05", "Se 3.17 1.25 1.57", "Se -3.17 1.25 1.57", "Se -1.60 4.09 1.63", "Se 1.60 4.09 1.63", "W 3.38 -0.66 -0.08", "W -3.38 -0.66 -0.08", "Se 0.00 -4.47 -1.69", "Se 0.00 -4.42 1.62"], "next_states_found": [{"higher_by_eV": {"HSE06": 0.12}, "net_spin_μB": 2, "structure": "One Zn lies 0.15 Å along the normal and 0.33 Å sideways from a site of W, with 5 Se at 2.50 (×4) and 2.59 Å and 4 W at 3.08 (×2) and 3.38 (×2) Å. A site of Se is empty, and around it W–W is 3.05 Å, against 3.29 Å in the perfect sheet. The two sites are 2.52 Å apart."}]}], "lowest_neutral_shapes_of_the_search": [{"method": "r²SCAN+rVV10, roughly, in the small cell", "above_the_lowest_eV": 0.0, "net_spin_μB": 2, "structure": "One Zn lies 0.10 Å along the normal and 0.36 Å sideways from a site of W, with 5 Se at 2.49 (×3) and 2.52 (×2) Å and 4 W at 3.07 (×2) and 3.41 (×2) Å. A site of Se is empty, and around it W–W is 3.24 Å, against 3.30 Å in the perfect sheet. The two sites are 2.52 Å apart."}, {"method": "r²SCAN+rVV10, roughly, in the small cell", "above_the_lowest_eV": 0.01, "net_spin_μB": 0, "structure": "One Zn lies 0.21 Å along the normal and 0.59 Å sideways from a site of W, with 5 Se at 2.46 (×2), 2.50 (×2) and 2.61 Å and 2 W at 2.86 Å. A site of Se is empty, and around it W–W is 3.10 Å, against 3.30 Å in the perfect sheet. The two sites are 2.53 Å apart."}], "run_times": ["r²SCAN+rVV10 single point in our DFT code (48 atoms): 18 s on 4 vCPUs (AMD EPYC).", "r²SCAN+rVV10 rough relaxations of the search, up to eight in turn, in our DFT code, 23 runs (47 atoms): 49 to 1,742 s each on 4 vCPUs (AMD EPYC 9755).", "relaxations with a learned potential, and not DFT (47 atoms): 5 s on one shared H100.", "r²SCAN+rVV10 single point in our DFT code, 6 runs (107 to 108 atoms): 36 to 346 s each on 16 vCPUs (AMD EPYC, AMD EPYC 9755, Intel Xeon 6975P-C).", "r²SCAN+rVV10 relaxation in our DFT code, 15 runs (107 atoms): 121 to 502 s each on 16 vCPUs (AMD EPYC 9755, Intel Xeon 6975P-C).", "HSE06 single point in our DFT code (108 atoms): 14 s on one H200.", "HSE06 relaxation in our DFT code, 14 runs (107 atoms): 14 to 47 s each on one H100.", "HSE06 search for a lower electronic state in our DFT code, 5 runs (107 atoms): 46 to 138 s each on one H100.", "r²SCAN+rVV10 search for a lower electronic state in our DFT code, 5 runs (107 atoms): 465 to 769 s each on 16 vCPUs (AMD EPYC 9755, Intel Xeon 6975P-C).", "screened hybrid single point in our DFT code (108 atoms): 24 s on one H100.", "screened hybrid single point with a search for a lower electronic state in our DFT code, 4 runs (107 atoms): 117 to 186 s each on one H100.", "rev-vdW-DF2 single point in our DFT code (108 atoms): 27 s on 16 vCPUs (AMD EPYC).", "rev-vdW-DF2 relaxation with a search for a lower electronic state in our DFT code, 4 runs (107 atoms): 96 to 355 s each on 16 vCPUs (AMD EPYC 9755, Intel Xeon 6975P-C).", "r²SCAN+rVV10 spin–orbit single point in our DFT code (108 atoms): 14 s on one H100.", "r²SCAN+rVV10 spin–orbit single point with a search for a lower electronic state in our DFT code, 4 runs (107 atoms): 22 to 94 s each on one H100."]}